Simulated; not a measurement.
{"formula": "Cu2HgSnTe3S", "space_group": "Cm", "property": "vacancy", "of": {"defect": "Cu vacancy", "charge": 0}, "method": {"name": "r²SCAN+rVV10 supercell, relaxed in a fixed cell", "program": "dft", "known_error": "In 25 pure metals the vacancy's energy was 0.3 eV from the measured one on average and up to 1.1 eV off; no alloy or metallic compound was checked, and of magnetic compounds only two oxides, whose O vacancies were 0.3 and 0.9 eV too high."}, "notes": ["It is in a supercell of 48 atoms that repeats every 11.3 Å.", "In the compound the chemical potential of Cu is at most its element's, and wherever it is lower, the vacancy costs less by as much.", "The values leave out spin–orbit coupling.", "The remaining notes are on the crystal's structure and ground state.", "r²SCAN+rVV10 puts Cu's and Ag's filled d levels too high, so such a compound's gap is typically 0.6 to 1.1 eV too narrow, and can close."], "caution": "Some of these results are doubtful; see the notes after them.", "values": {"formation_energy_with_its_atom_put_in_its_element_eV": 0.37, "the_same_with_no_atom_moved_eV": 0.55, "element_as": "fcc Cu (space group Fm-3m)", "change_of_net_moment_muB": 0.0}, "structure": {"cell": {"a": 8.547, "b": 8.579, "c": 7.306, "beta": 125.2}, "sites": [["Cu", "4b", 0, 0.2237, 0], ["Hg", "2a", 0.4779, 0, 0.4662], ["Sn", "2a", 0.0054, 0, 0.4664], ["Te", "2a", 0.6053, 0, 0.1852], ["Te", "4b", 0.1349, 0.2475, 0.765], ["S", "2a", 0.1013, 0, 0.203]], "relaxed_in": "r²SCAN+rVV10", "starting_structure": "a calculated one from the Open Quantum Materials Database"}, "ground_state": {"method": "r²SCAN+rVV10", "program": "dft", "energy_above_hull_meV_per_atom": 35, "magnetic_order": "none"}, "notes_on_the_results": {"notes": ["Relaxing moves the nearest atoms: 1 S by 0.04 Å outwards; 3 Te by 0.05 to 0.19 Å inwards.", "The defect shifts the Fermi level of so small a cell, so the energy can lie 0.5 eV above a lone defect's.", "A learned potential (PET-OMat) gave DFT its first guess, and found no other low minimum by pushing the atoms around this vacancy."]}, "run_times": {"this_property": ["The learned potential PET-OMat, relaxations of a supercell with a vacancy (47 atoms, 1 defect position): 61 s on 16 vCPUs (Intel Xeon).", "r²SCAN+rVV10 relaxation in a fixed cell, 2 runs (12 k-points, 5 steps): 61 s (48 atoms) and 70 s (47 atoms) on 16 vCPUs (AMD EPYC).", "r²SCAN+rVV10 single point, 4 runs (47 atoms): from 28 s (12 k-points) to 3.8 min (5×5×5 k-mesh) on 16 vCPUs (AMD EPYC), summing to 6.4 min.", "r²SCAN+rVV10 single point, 2 runs (8 atoms): 25 s (72 k-points) and 3.8 min (750 k-points) on 4 vCPUs (Intel Xeon Platinum 8259CL).", "Together these used 2.8 vCPU-hours.", "Its runs, timed or not, include those on the perfect crystal, but not any shared ones behind its element's energy."]}}